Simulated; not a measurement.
{"formula": "CoRh5S8", "space_group": "F-43m", "property": "electric field gradients and quadrupole couplings", "method": {"name": "r²SCAN", "program": "dft", "known_error": "In our tests on 74 crystals, none a known magnet or with a U, 83 quadrupole couplings lay typically 10% from the measured ones, but small ones can be far off, and in four salts with nearly degenerate d orbitals Fe's Mössbauer splittings were mostly 1.6 to 3 times too large."}, "notes": ["The gradients are for atoms at rest. Vzz is the tensor's principal value of largest size. A coupling is the size of eQVzz/h, for the isotope's tabulated quadrupole moment Q (Stone, IAEA, INDC(NDS)-0833, 2021). A site's number counts its element's sites in the structure's order.", "The gradients are those of the magnetic state, whose order, uneven filling of the orbitals or slight distortion can give a site a gradient or an asymmetry that the structure's symmetry forbids. Where it makes a site's atoms differ, the largest is given. An NQR line leaves out the hyperfine field of that order, which would split it.", "The remaining notes are on the crystal's structure and ground state.", "r²SCAN's large moments can open a gap in a chalcogenide or pnictide of Fe, Co or Ni that is really a metal, as FeSe is, though a real gap may also be over twice as wide.", "r²SCAN can choose the wrong magnetic order, or give one to a crystal that really has none."], "caution": "The crystal's structure or ground state is in some doubt; see the notes after the results.", "structure": {"cell": {"a": 9.83}, "sites": [["Co", "4a", 0, 0, 0], ["Rh", "4c", 0.25, 0.25, 0.25], ["Rh", "16e", 0.625, 0.625, 0.625], ["S", "16e", 0.3854, 0.3854, 0.3854], ["S", "16e", 0.8671, 0.8671, 0.8671]], "relaxed_in": "r²SCAN", "starting_structure": "a calculated one from the Alexandria database"}, "values": {"sites": {"Co": {"Vzz_1e21_V_per_m2": 0.0}, "Rh1": {"Vzz_1e21_V_per_m2": 0.0}, "Rh2": {"Vzz_1e21_V_per_m2": -3.48, "asymmetry": 0.0}, "S1": {"Vzz_1e21_V_per_m2": 2.71, "asymmetry": 0.0, "Vzz_axis": "along ⟨111⟩ (towards a neighbouring Rh)", "isotope": "33S", "quadrupole_coupling_size_MHz": 4.54, "highest_NQR_line_MHz": 2.27}, "S2": {"Vzz_1e21_V_per_m2": 0.3, "asymmetry": 0.0, "Vzz_axis": "along ⟨111⟩ (towards a neighbouring Co)", "isotope": "33S", "quadrupole_coupling_size_MHz": 0.508, "highest_NQR_line_MHz": 0.254}}}, "ground_state": {"method": "r²SCAN", "program": "dft", "energy_above_hull_meV_per_atom": 48, "magnetic_order": "ferrimagnetic"}, "notes_on_the_results": {"notes": ["By Löwdin's projections, S1's p orbital along the axis of Vzz holds 1.43 electrons, and the two across it 1.49 each on average; S2's p orbital along the axis of Vzz holds 1.52 electrons, and the two across it 1.51 each on average. These counts move charge from anions to cations, so they compare only between sites with like neighbours, and to about 0.03 electron. In our tests an imbalance of under 0.2 electron followed the gradient poorly.", "The remaining notes are on the crystal's structure and ground state.", "The ground state leaves out spin–orbit coupling, which is strong on Rh, and can change or remove the moments, and with them the order and any gap."]}, "run_times": {"this_property": ["r²SCAN single point with electric field gradients (14 atoms, 6×6×6 k-mesh, spin-polarised): 46 s on 4 vCPUs (AMD EPYC).", "r²SCAN single point (14 atoms, 6×6×6 k-mesh, spin-polarised): 54 s on 4 vCPUs (AMD EPYC).", "Together these used 6.7 vCPU-minutes."]}}